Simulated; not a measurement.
{"fragment": "SiHCl", "formula": "SiHCl", "face": "PtSi(011)", "about": "Part of a network of reactions for the thermal atomic layer deposition of PtSi on itself. The slab was cut from the crystal at rev-vdW-DF2's lattice (a = 5.657, b = 3.626, c = 5.967 Å), and is 8.2 Å thick, with its lowest 50% of atoms held and Si outermost. In rev-vdW-DF2 it had the lowest surface energy of 37 endings of 9 low-index faces that aren't polar, each in its smallest cell, at chemical potentials midway between those of the film's equilibria with its two neighbouring solids. In rev-vdW-DF2's tests of this slab with Cl, CO and an adatom, a finer k-mesh than the energies' moved an energy of adsorption by up to 0.02 eV (1.4%), and more held layers by 0.11 eV (9.7%), where the percentages are of those energies' mean size.", "method": "Plane-wave PAW DFT. rev-vdW-DF2 made the structures and vibrations, from starts that learned potentials proposed, and r²SCAN+rVV10, optB88-vdW and RPBE are single points on those structures. optB88-vdW is close kin to rev-vdW-DF2, so their agreement shows little, and RPBE has no dispersion, so it binds large fragments too weakly. A star marks what is adsorbed. Each fragment is alone in its cell on a clean face, where a film that grows is crowded and rough. Energies are electronic, with no zero-point energy unless they say so. The slab is Pt48Si48, with its lowest 48 atoms held, in a cell of 1.58 nm² by 25 Å, with a dipole correction. Its k-mesh is 2×2 shifted for structures and 2×2 shifted for energies, which are extrapolated from a Gaussian smearing of 0.2 eV. Each energy had a search for lower electronic states. rev-vdW-DF2's also tested for a magnet, and the other methods have spin only where it found one. Free molecules and solids were relaxed in rev-vdW-DF2 too, in cells and meshes of their own, and each method has one cutoff for them and the slab. Atoms count as bonded within 1.22 times the sum of their covalent radii plus 0.1 Å, and hollows of different stacking aren't told apart. Wavenumbers are with the slab held still, so by the reduced mass the stretch of a bond to one of its atoms is too low, by up to about half where that atom is much the lighter.", "search": "The learned potential PET-MAD relaxed 40 starts, which were made by docking it at random sites. It then tried 16 changes to the lowest. Another learned potential relaxed 96 more starts. DFT relaxed 5 of the proposed structures.", "known_errors": ["Against 9 binding energies of H, O and small molecules on Ru, Rh and Ir, derived from measurements, the mean absolute error was 0.33 eV (29% of the mean size) in rev-vdW-DF2, 0.49 (43%) in r²SCAN+rVV10, 0.33 (29%) in optB88-vdW and 0.29 (25%) in RPBE. In rev-vdW-DF2, all of them were too strong. RPBE's error is mostly that of NH₃ and two alkanes, which it binds too weakly or not at all. In rev-vdW-DF2, 7 differences between them of over 0.2 eV (0.61 on average) were 25% off, and 100% had the right sign. So rev-vdW-DF2 missed our pass mark (0.2 eV and 25%, with differences under 50% off and 85% right in sign). Trends between faces are barely tested. No measured case had a halogen, a precursor or a large ligand, or was on Mo or a compound.", "A random 75 early fragments were searched again, about three times as hard and from another seed. In rev-vdW-DF2 that found a state over 0.1 eV lower (3% of a mean formation energy) in 6 of them, by at most 0.8 eV. The larger ones among them had had about 50 to 65 starts on PET-MAD, where later ones have 112."], "first_starts_that_became_something_else_on_PET-MAD": {"SiH* + Cl*": 3, "SiCl* + H*": 2, "Cl* + H* + Si*": 1}, "formation_energy_eV": {"reaction": "SiH4(g) + HCl(g) → SiHCl* + 2 H2(g)", "rev-vdW-DF2": -1.42, "r²SCAN+rVV10": -1.44, "optB88-vdW": -1.42, "RPBE": -0.83, "range": "0.61 eV, 48% of their mean size (0.02 eV without RPBE)", "signs": "agree"}, "in_rev-vdW-DF2": {"bonded": "Si to 2 Pt and 1 Si", "bonds_to_the_slab_Å": {"Si1–Si(s)": [2.44], "Si1–Pt(s)": [2.47, 2.95]}, "own_bonds_Å": {"Si1–H2": 1.5, "Si1–Cl3": 2.11}, "bader_charge_e": 0.29, "bader_charges_e": {"Si1": 1.66, "H2": -0.62, "Cl3": -0.75}, "work_function_eV": {"clean": 5.07, "with_it": 5.22}, "d_band_centre_of_the_bonded_atoms_when_clean_eV": -3.4, "largest_move_of_a_slab_atom_Å": 0.33, "wavenumbers_cm-1": "49 79 120 246 256 467 576 747 2109", "poses_and_their_eV_above_it_on_the_structures_mesh": [["Si to 2 Pt and 1 Si", 0.0], ["Si to 1 Pt and 1 Si", 0.06], ["Si to 2 Si", 0.1], ["Si to 2 Si", 0.11]], "structure_Å": "Si1 0.00 0.00 1.14; H2 0.30 1.18 2.00; Cl3 -0.15 -1.59 2.51; Pt(s) -0.31 1.64 -1.29; Pt(s) 1.66 -0.42 -0.65; Si(s) -2.12 0.36 -0.02"}, "run_times": ["a search for a fragment's poses with the learned potential PET-MAD (99 atoms): 164 s on 16 vCPUs (AMD EPYC).", "relaxations with a learned potential, and not DFT (99 atoms): 12 s on one shared H100.", "rev-vdW-DF2 relaxation of a slab, 6 runs (96 to 99 atoms): 43 to 301 s each on 16 vCPUs (AMD EPYC, Intel Xeon).", "rev-vdW-DF2 single point on a slab, with a search for lower electronic states, 4 runs (96 to 99 atoms): 25 to 295 s each on 16 vCPUs (AMD EPYC).", "r²SCAN+rVV10 single point on a slab, with a search for lower electronic states, 2 runs (96 to 99 atoms): 137 to 216 s each on 16 vCPUs (AMD EPYC).", "optB88-vdW single point on a slab, with a search for lower electronic states, 2 runs (96 to 99 atoms): 41 to 42 s each on 16 vCPUs (AMD EPYC, Intel Xeon).", "RPBE single point on a slab, with a search for lower electronic states, 2 runs (96 to 99 atoms): 25 to 38 s each on 16 vCPUs (AMD EPYC).", "rev-vdW-DF2 force constants of an adsorbate by finite differences in the DFT code (99 atoms): 791 s on 16 vCPUs (Intel Xeon)."]}